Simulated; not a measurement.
{"formula": "LiAg2PaS4", "space_group": "P2/m", "property": "refractive index and optical absorption", "method": {"name": "r²SCAN by independent particles, moved to HSE06's gap, without excitons, local fields, phonons or spin–orbit coupling", "program": "dft", "known_error": "In our tests on 54 crystals with direct gaps over 1.2 eV, it missed the refractive index measured below the gap by 3% on average, while Abbe numbers were about a quarter too high, and absorption near the edge was often only half the measured."}, "notes": ["The onsets share the error of HSE06's gap. In our three tests on gaps that end in an empty f level, HSE06 without spin–orbit coupling lay 0 to 1.1 eV above the measured optical gap.", "Coordinates of k are in the reciprocal axes of the conventional cell.", "The remaining notes are on the crystal's structure and ground state.", "Few compounds of Pa have been made, so a missing competing phase is likelier than usual.", "r²SCAN puts Cu's and Ag's filled d levels too high, so such a compound's gap is typically 0.6 to 1.1 eV too narrow, and can close.", "With spin–orbit coupling a gap in r²SCAN is usually too narrow, so it needn't be nearer the real one than the gap without."], "caution": "Some of these results are doubtful; see the notes after them.", "structure": {"cell": {"a": 6.327, "b": 4.078, "c": 6.548, "beta": 106.85}, "sites": [["Li", "1a", 0, 0, 0], ["Ag", "1e", 0.5, 0.5, 0], ["Ag", "1g", 0.5, 0, 0.5], ["Pa", "1f", 0, 0.5, 0.5], ["S", "2m", 0.2266, 0, 0.7367], ["S", "2n", 0.2404, 0.5, 0.2432]], "relaxed_in": "r²SCAN", "starting_structure": "a calculated one from the Alexandria database"}, "values": {"refractive_index_at_long_wavelengths": 2.78, "electronic_permittivity": 7.73, "refractive_index_at_589_nm": 3.28, "refractive_index_at_589_nm_by_polarisation": {"at 33° from c": 3.0, "along b": 3.35, "at 16° from a": 3.5}, "birefringence_at_long_wavelengths": 0.316, "birefringence_at_589_nm": 0.502, "abbe_number": null, "onset_of_direct_absorption_at_1_per_μm_eV": 1.84, "onset_above_band_gap_eV": 0.29, "onset_of_direct_absorption_at_10_per_μm_eV": 2.26, "direct_absorption_at_589_nm_per_μm": 7.0, "efficiency_of_an_ideal_solar_cell_0.5_μm_thick_by_direct_absorption_percent": 24.3}, "ground_state": {"method": "r²SCAN", "program": "dft", "energy_above_hull_meV_per_atom": 22, "magnetic_order": "none"}, "notes_on_the_results": {"notes": ["Every transition is moved up by 0.82 eV, which makes the least direct gap 1.57 eV, as in HSE06. The band gap in HSE06 is 1.55 eV, and without phonons nothing is absorbed between the two.", "The transition across r²SCAN's least direct gap, at the zone-boundary point k = (0.5, 0.5, −0.5), is weak: its Kane energy 2|p|²/m is 0.08 eV, as a mean over polarisations. No transition at that point up to 3.0 eV higher has a mean Kane energy of 1 eV.", "Some polarisation reaches 1 per μm at 1.62 eV, and at 2.06 eV all of them do, a spread of 0.44 eV. The first polarisation lies at 19° from a and the last perpendicular to the ab plane, 73° apart.", "Up to 9 eV, the mean ε₂, smoothed by 0.1 eV, has peaks of 5.8 at 3.2 eV, 5.4 at 4.1 eV, 9.4 at 6.1 eV and 8.2 at 7.3 eV.", "Light of 589 nm lies above the direct gap, so the index there is the real part of a complex one, which we haven't tested and which can change fast with the wavelength. The mean index doesn't rise from 656 nm to 486, where it is 3.26 and 3.18, so it has no Abbe number.", "Sunlight (AM1.5G) offers 27.3 mA/cm² above the band gap of 1.55 eV, of which a film 500 nm thick on a mirror, with no reflection at its front, absorbs 21.2. With only the radiative loss of a perfect absorber with that gap, a film's efficiency would be 24.3%. That is as uncertain as the absorption near the edge.", "The shift exceeds the gap that it corrects, so the strength of the absorption near the edge is uncertain. If p, d or f levels of Pa form a band edge, spin–orbit coupling mixes them, which can brighten a weak or forbidden transition, though not one that parity forbids, and can shrink the spread between polarisations. r²SCAN misplaces the f levels of Pa, so the transitions from or to them are unreliable.", "Spin–orbit coupling, which is left out, narrows the least direct gap by 0.19 eV, and may move the onsets by as much. The absorption at 589 nm could then be much stronger."]}, "run_times": {"this_property": ["HSE06 single point with band energies (8 atoms, 96 k-points, bands at 6 k-points): 2.2 min on 16 vCPUs (Intel Xeon).", "r²SCAN single point with independent-particle optics (8 atoms, 210 k-points, 105-point k-mesh for the optics, 83 bands, k·p interpolation between the k-points): 80 s on 4 vCPUs (Intel Xeon).", "r²SCAN single point with independent-particle optics (8 atoms, 210 k-points, 1 k-point for the optics, 24 empty bands): 37 s on 4 vCPUs (Intel Xeon).", "Together these used 43 vCPU-minutes."]}}